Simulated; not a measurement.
{"formula": "As4Se3", "space_group": "R-3m", "property": "Seebeck coefficient against doping and temperature", "of": {"carriers": "holes"}, "method": {"name": "Boltzmann equation at a constant relaxation time, on r²SCAN's bands with spin–orbit coupling and without rVV10", "program": "The DFT code and BoltzTraP2 26.3.1", "known_error": "In our tests on six undoped semimetals at 300 K, it had the wrong sign in four, and missed the measured coefficients by 9 to 177 μV/K. In later tests with the DFT code on ScAs and WSi₂, whose bands overlap by over 1 eV, it had the right signs, and missed their small coefficients by up to 7 μV/K. In our tests on 18 doped crystals with gaps under 1 eV in r²SCAN, it missed 76 measured coefficients by 24 μV/K in the median, and nine in ten by under 100."}, "notes": ["BoltzTraP2 interpolated the bands from 662 k-points that symmetry leaves distinct, and misses further points near the edges by about 3 meV.", "Each mass is that of one parabolic band with as many holes and the same conductivity or Seebeck coefficient. Those are of the holes alone, and count the undoped crystal's own among them.", "The values without an axis are for grains of all orientations side by side.", "While one sign of carrier conducts, the coefficient depends on how the relaxation time changes with energy, and not on its length. The second set of values has scattering in proportion to the density of states, which in doped crystals missed measurements by more, nearly always falling short, and sometimes had the wrong sign.", "Doping only moves the Fermi level in the static crystal's bands, which is crude at 10²¹ per cm³. Phonon drag and polarons are left out, and whether the crystal can be so doped or so heated isn't calculated."], "caution": "Some of these results are doubtful; see the notes after them.", "structure": {"cell": {"a": 3.752, "c": 39.502}, "sites": [["As", "6c", 0, 0, 0.1501], ["As", "6c", 0, 0, 0.2891], ["Se", "3a", 0, 0, 0], ["Se", "6c", 0, 0, 0.4146]], "relaxed_in": "r²SCAN+rVV10", "starting_structure": "a calculated one from the Alexandria database"}, "values": {"net_doping_per_cm3": [1e+18, 1e+19, 1e+20, 1e+21], "seebeck_coefficient_microvolt_per_K": {"300 K": [46, 155, 68, null], "600 K": [-21, 11, 96, 26], "900 K": [-46, -35, 48, 38]}, "seebeck_coefficient_with_scattering_by_density_of_states_microvolt_per_K": {"300 K": [110, 82, 27, null], "600 K": [67, 70, 54, -4], "900 K": [51, 53, 58, -1]}, "seebeck_coefficient_by_axis_microvolt_per_K": {"a": {"300 K": [25, 166, 74, null], "600 K": [-25, 9, 101, 28], "900 K": [-46, -35, 51, 40]}, "c": {"300 K": [85, 136, 52, null], "600 K": [-10, 16, 81, 19], "900 K": [-47, -37, 39, 32]}}, "conductivity_over_relaxation_time_1e18_per_ohm_m_s": {"300 K": [1.5, 2.8, 15, null], "600 K": [7.0, 7.1, 14, 50], "900 K": [14, 14, 16, 49]}, "conductivity_over_relaxation_time_by_axis_1e18_per_ohm_m_s": {"a": {"300 K": [1.5, 2.6, 17, null], "600 K": [7.5, 7.7, 15, 58], "900 K": [16, 16, 18, 57]}, "c": {"300 K": [1.6, 3.1, 12, null], "600 K": [5.9, 6.1, 11, 34], "900 K": [11, 11, 12, 33]}}, "undoped_seebeck_coefficient_microvolt_per_K": {"300 K": 15, "600 K": -24, "900 K": -48}, "undoped_seebeck_coefficient_with_scattering_by_density_of_states_microvolt_per_K": {"300 K": 109, "600 K": 66, "900 K": 51}, "undoped_seebeck_coefficient_by_axis_microvolt_per_K": {"a": {"300 K": -11, "600 K": -29, "900 K": -47}, "c": {"300 K": 64, "600 K": -13, "900 K": -48}}, "undoped_conductivity_over_relaxation_time_1e18_per_ohm_m_s": {"300 K": 1.5, "600 K": 7.0, "900 K": 14}, "undoped_conductivity_over_relaxation_time_by_axis_1e18_per_ohm_m_s": {"a": {"300 K": 1.4, "600 K": 7.5, "900 K": 16}, "c": {"300 K": 1.5, "600 K": 5.9, "900 K": 11}}, "undoped_carriers_of_each_sign_per_cm3": {"300 K": 3.4e+18, "600 K": 2.4e+19, "900 K": 6.4e+19}, "fermi_level_below_the_valence_band_top_eV": {"300 K": [0.0, 0.03, 0.13, null], "600 K": [0.01, 0.02, 0.11, 0.5], "900 K": [0.03, 0.04, 0.1, 0.49]}, "conductivity_mass_in_electron_masses": {"300 K": [0.11, 0.12, 0.18, null], "600 K": [0.18, 0.18, 0.22, 0.56], "900 K": [0.24, 0.24, 0.27, 0.58]}, "seebeck_mass_in_electron_masses": {"300 K": [0.4, 0.43, 0.5, null], "600 K": [0.48, 0.48, 0.48, 0.43], "900 K": [0.47, 0.47, 0.46, 0.43]}, "highest_power_factor_over_relaxation_time_1e10_W_per_m_K2_s": {"300 K": 10, "600 K": 13, "900 K": 12}, "doping_at_that_power_factor_per_cm3": {"300 K": 4e+19, "600 K": 1e+20, "900 K": 3e+20}, "seebeck_coefficient_at_that_power_factor_microvolt_per_K": {"300 K": 117, "600 K": 93, "900 K": 68}, "gap_of_these_bands_eV": 0.06}, "ground_state": {"method": "r²SCAN+rVV10", "program": "dft", "energy_above_hull_meV_per_atom": 34, "magnetic_order": "none"}, "notes_on_the_results": {"notes": ["The undoped crystal's own electrons and holes change the coefficient by 10 μV/K or more up to 10¹⁹ per cm³ at 300 K, up to 10²⁰ at 600 K and up to 10²⁰ at 900 K, and the second set's often at heavier doping and lower temperature too. Those values, of which some even have their sign reversed, hang on the gap, and on giving electrons and holes the same relaxation time. r²SCAN usually makes a gap too narrow. HSE06 gives these bands a gap of 0.14 eV.", "The bands have a gap of 0.06 eV, against a gap or overlap of under 0.05 eV without spin–orbit coupling. A narrow gap or an overlap can change much with the method, and these results with it.", "Within 0.3 eV of their top, the valence bands have maxima at a point near k = (0, 0.09, 0.27) (6 valleys). Here k is in the reciprocal axes of the conventional cell. Valleys with a barrier of under 15 meV between them count as one.", "If the real crystal has a gap, even HSE06 may leave it too narrow or closed, since the structure was relaxed without one, which can move the bonds that set it.", "The undoped values hang on the gap, and the coefficient above all on the assumption that electrons and holes have the same relaxation time. At 600 and 900 K the two sets disagree even in its sign, so the bands alone don't settle it.", "A null Seebeck coefficient at one doping is where the Fermi level would lie over 0.5 eV beyond the gap, which wasn't calculated.", "The highest power factor is sought among the dopings of 10¹⁷ to 10²¹ per cm³ that give the coefficient the carriers' own sign, and leave the Fermi level within 0.5 eV of the gap. At 600 and 900 K its coefficient is under 100 μV/K in size, so the carriers' own conduction of heat would leave a poor thermoelectric.", "The remaining notes are on the crystal's structure and ground state.", "Another structure of this formula, one from the Materials Project in space group Pnma, made of separate As₄Se₃ molecules, lies 14 meV per atom below the crystal.", "The ground state's bands, in r²SCAN+rVV10, touch or overlap only slightly, and that functional can close a real gap."]}, "run_times": {"this_property": ["r²SCAN single point, 2 runs (7 atoms): 4 s (100 k-points) and 7 s (256 k-points) on 4 vCPUs (AMD EPYC).", "r²SCAN single point with band energies, 5 runs (7 atoms, 128 k-points): from 8 s (bands at 22 k-points) to 15 s (bands at 89 k-points) on 4 vCPUs (AMD EPYC), summing to 55 s.", "r²SCAN single point with band energies (7 atoms, 128 k-points, bands at 528 k-points): 10 s on 16 vCPUs (AMD EPYC).", "r²SCAN+SOC single point with band energies, 4 runs (7 atoms, 128 k-points): from 9 s (bands at 30 k-points) to 37 s (bands at 267 k-points) on 16 vCPUs (AMD EPYC), summing to 1.7 min.", "BoltzTraP2, band interpolation and Boltzmann transport (7 atoms, 7 bands, 662 irreducible k-points): 16 s on 4 vCPUs (Intel Xeon).", "BoltzTraP2, band interpolation and search for valleys (7 atoms, 7 bands, 662 irreducible k-points): 17 s on 4 vCPUs (Intel Xeon).", "Together these used 36 vCPU-minutes."]}}